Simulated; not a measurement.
{"step": "MoF6* → MoF5* + F*", "covered_by": "F*, 12 in the cell, or 9.7 a nm²", "face": "tetragonal MoSi₂(112)", "about": "Part of a network of reactions for the thermal atomic layer deposition of MoSi2 on itself. The slab was cut from the crystal at rev-vdW-DF2's lattice (a = 3.215, c = 7.867 Å), and is 8.3 Å thick, with its lowest 57% of atoms held and Si outermost. In rev-vdW-DF2 it had the lowest surface energy of 19 endings of 9 low-index faces that aren't polar, each in its smallest cell, at chemical potentials midway between those of the film's equilibria with its two neighbouring solids. In rev-vdW-DF2's tests of this slab with Cl, CO and an adatom, a finer k-mesh than the energies' moved an energy of adsorption by up to 0.02 eV (1.8%), a wider cell (where the site was the same) by 0.03 eV (2.3%), and more held layers by 0.09 eV (7.4%), where the percentages are of those energies' mean size. Its outer atoms shift off their symmetric places, in patterns that lie within 0.02 eV a cell of one another. The film is taken to be this form of the crystal, though it may grow in another, or be amorphous.", "method": "Plane-wave PAW DFT in our DFT code. rev-vdW-DF2 made the structures and vibrations, from starts that learned potentials proposed, and r²SCAN+rVV10, optB88-vdW and RPBE are single points on those structures. optB88-vdW is close kin to rev-vdW-DF2, so their agreement shows little. RPBE has no dispersion, so it binds large fragments too weakly, to the slab and to each other. A star marks what is adsorbed. Energies are electronic, with no zero-point energy unless they say so. PET-MAD ran with D3 dispersion. The slab is Mo24Si60, with its lowest 48 atoms held, in a cell of 1.24 nm² by 27.5 Å, with a dipole correction. Its k-mesh is 2×2 shifted for structures and 3×3 for energies, which are extrapolated from a Gaussian smearing of 0.2 eV. Each energy had a search for lower electronic states. rev-vdW-DF2's also tested for a magnet, and the other methods have spin only where it found one. In a bond or a structure the slab's atoms are marked (s) and the layer's (l), and z is from the slab's highest atom under the layer alone. Atoms count as bonded within 1.22 times the sum of their covalent radii plus 0.1 Å, and hollows of different stacking aren't told apart. Wavenumbers are with the slab held still, so by the reduced mass the stretch of a bond to one of its atoms is too low, by up to about half where that atom is much the lighter. The layer is held still too, so the stretch of a heavy atom's bond to one of its light atoms can be several times too low. The layer's copies are spectators, and whatever the equation names is added to them. Every structure has that same count, which stay whole on the slab but are arranged anew, and its energy is taken against the layer alone, as its own search arranged it, which needn't be the lowest way. What is added can squeeze the spectators into the rest of a small cell, which can cost more than on a wide face at this coverage. Only a metal atom that is added, bare or in a complex, may bond to spectators, and not if one of its ligands is their like. Any other bond to one counts as another species, and so as another step. Whether such a layer would form, or last at a process's temperature, isn't tested here. Each reactant and product is at its lowest found, in a cell of its own with the whole layer. But MoF6* was sought by landing the free molecule, so a lower form may lie behind a barrier. A path may pass through such a form, and the values still count from the given one.", "the_layer_alone_in_rev-vdW-DF2": {"copies_by_their_bonds": {"F to 1 Si": 8, "F to 1 Mo and 1 Si": 3, "F to 2 Si": 1}, "it_rebuilds_the_face": "It moves atoms of the slab by up to about 1.6 Å."}, "search": "The learned potential PET-MAD began 18 scans and 40 guesses with the bonds half made, tried tops in 64 further arrangements of the spectators, and refined the lowest. DFT tried 2 of its lowest paths, and a lower one may exist. Moves between sites, of the spectators too, are taken to be faster than the step.", "known_errors": ["Against 15 barriers of small molecules on Ru, Rh, Ir and NiAl, derived from measurements (three are those of functionals that match molecular beams, one of them RPBE), the mean absolute error was 0.41 eV (46% of the mean size) in rev-vdW-DF2, 0.50 (55%) in r²SCAN+rVV10, 0.35 (39%) in optB88-vdW and 0.16 (18%) in RPBE. On average rev-vdW-DF2 put the 7 from the gas 0.56 eV (77%) too low, the 5 splittings on the surface 0.29 eV (31%) too low and the 3 recombinations 0.28 eV (22%) too high. In rev-vdW-DF2, 29 differences between them of over 0.2 eV (0.87 on average) were 58% off, and 86% had the right sign. So rev-vdW-DF2 missed our pass mark (0.2 eV and 25%, with differences under 50% off and 85% right in sign). RPBE met it. Trends between faces are barely tested. No measured case had a halogen, a precursor or a large ligand, or was on Mo or a silicide.", "In all 26 whole reactions that were checked against tabulated enthalpies (of metal halides, carbonyls and RuO₄), all four methods put the way from the gaseous precursor to the film too far uphill, by a mean 1.6 to 1.9 eV a molecule (47% to 57% of the mean size). Their spread doesn't show this error, and how it's shared among the steps is unknown.", "That check is of clean faces. Among spectators only two values were checked, water's binding among O on Ru and CO's barrier to burning among O on Rh (with 0.44 of a layer, against the measured 0.5), and the mean absolute error was 0.18 eV (20% of the mean size) in rev-vdW-DF2, 0.33 (37%) in r²SCAN+rVV10, 0.18 (21%) in optB88-vdW and 0.27 (30%) in RPBE. These are too few for a pass.", "A lower arrangement may exist. A fragment that is no step's reactant has seldom had such a start.", "Of 161 random states and tops on covered faces, a search twice as long from another seed found one lower by over 0.1 eV for 29 (18%), by 1.12 eV at most, and only a higher one for 25. It found one for 1 of the 2 that had none.", "In 14 random cases with no spin in the narrower cells, VASP's r²SCAN+rVV10 gave the saddles' heights over their two ends within 0.008 eV of this program's on average (1.0% of their mean size), and 0.04 eV at worst."], "outcome": "The top is a saddle that was converged on DFT's forces, with a negative curvature along its mode. DFT relaxations from its two sides gave the structures before and after it. Those could stop at 0.05 eV/Å, so either may be a shelf and no true minimum.", "top_above_the_reactants_eV": {"covered": {"rev-vdW-DF2": 0.36, "r²SCAN+rVV10": 0.29, "optB88-vdW": 0.3, "RPBE": 0.29, "range": "0.07 eV, 23% of their mean size (0.07 eV without RPBE)"}, "clean": {"r²SCAN+rVV10": 0.43, "optB88-vdW": 0.35, "RPBE": 0.4}}, "top_above_the_free_molecule_eV": {"covered": {"rev-vdW-DF2": -0.39, "r²SCAN+rVV10": -0.89, "optB88-vdW": -0.81, "RPBE": 0.44, "range": "1.33 eV, 210% of their mean size (0.50 eV without RPBE)", "signs": "differ, but only by RPBE's"}, "clean": {"r²SCAN+rVV10": -2.73, "optB88-vdW": -2.34, "RPBE": -1.52}}, "top_above_the_products_eV": {"covered": {"rev-vdW-DF2": 0.22, "r²SCAN+rVV10": 0.47, "optB88-vdW": 0.23, "RPBE": -0.83, "range": "1.30 eV, 297% of their mean size (0.25 eV without RPBE)"}, "clean": {"r²SCAN+rVV10": 1.87, "optB88-vdW": 1.49, "RPBE": 1.28}}, "reaction_energy_eV": {"covered": {"rev-vdW-DF2": 0.14, "r²SCAN+rVV10": -0.18, "optB88-vdW": 0.07, "RPBE": 1.12, "range": "1.30 eV, 344% of their mean size (0.32 eV without RPBE)", "signs": "differ"}, "clean": {"rev-vdW-DF2": -1.19, "r²SCAN+rVV10": -1.44, "optB88-vdW": -1.14, "RPBE": -0.88}}, "rise_of_the_top_from_the_clean_face_eV": {"r²SCAN+rVV10": 1.83, "RPBE": 1.96, "signs": "agree"}, "rates": {"about": "By transition-state theory, at kT/h over the highest in free energy of the top and the two sides, with no tunnelling, diffusion or count of equivalent paths. Where two fragments meet, a constant is per site, and is to be multiplied by both coverages. The adsorbate's atoms vibrate harmonically on a rigid slab, with imaginary modes and those under 50 cm⁻¹ raised to that, which understates the entropy of what is loosely bound. They leave out the layer's own vibrations and the entropy of its arrangements.", "°C": [200, 300, 400], "forward": {"rev-vdW-DF2_zero_point_change_to_the_top_eV": -0.02, "rev-vdW-DF2_prefactor_over_the_top_at_300_°C_per_s": "5.3e+12", "log10_rate_constant_per_s": {"rev-vdW-DF2": [9.1, 9.7, 10.2], "r²SCAN+rVV10": [9.8, 10.3, 10.7], "optB88-vdW": [9.7, 10.2, 10.6], "RPBE": [-0.6, 1.6, 3.1], "range": [10.4, 8.7, 7.6], "range_without_RPBE": [0.7, 0.6, 0.5]}}, "backward": {"rev-vdW-DF2_zero_point_change_to_the_top_eV": -0.03, "rev-vdW-DF2_prefactor_over_the_top_at_300_°C_per_s": "1.8e+14", "log10_rate_constant_per_s": {"rev-vdW-DF2": [12.2, 12.6, 12.9], "r²SCAN+rVV10": [9.5, 10.4, 11.0], "optB88-vdW": [12.0, 12.5, 12.8], "RPBE": [13.0, 13.1, 13.1], "range": [3.5, 2.7, 2.1], "range_without_RPBE": [2.7, 2.2, 1.9]}}, "from_the_gas": {"about": "Of an ideal gas that is trapped at every collision, and then either leaves or takes this step, on 15 sites a nm². It assumes a free way to where the path begins, which may be a ready hole in the layer, so the real chance may be orders of magnitude lower.", "collisions_per_site_and_s_at_10_Pa": [5600.0, 5100.0, 4700.0], "log10_chance_per_collision_if_the_way_in_is_free": {"rev-vdW-DF2": [0.0, -0.2, -0.3], "r²SCAN+rVV10": [0.0, 0.0, 0.0], "optB88-vdW": [0.0, 0.0, 0.0], "RPBE": [-18.3, -15.7, -13.9], "range": [18.3, 15.7, 13.9], "range_without_RPBE": [0.0, 0.2, 0.3]}}}, "in_rev-vdW-DF2": {"apart": {"MoF6*": "F to 1 Si (×2)", "MoF5*": "Mo to 1 Mo and 4 Si; F to 1 Si (×4)", "F*": "F to 1 Si"}, "along_the_path": {"before": {"eV_against_the_top_on_the_structures_mesh": -0.02, "parting_Mo1–F6_Å": 2.35, "bonded": "F to 1 Si (×2)"}, "top": {"eV_against_the_top_on_the_structures_mesh": 0.0, "parting_Mo1–F6_Å": 2.74, "bonded": "F to 1 Si (×2)"}, "after": {"eV_against_the_top_on_the_structures_mesh": -0.18, "parting_Mo1–F6_Å": 4.48, "bonded": "F to 1 Si (×2)"}}, "at_the_top": {"bonds_to_the_slab_Å": {"F5–Si(s)": [1.71], "F6–Si(s)": [1.66]}, "own_bonds_Å": {"Mo1–F2": 1.83, "Mo1–F3": 1.88, "Mo1–F4": 1.86, "Mo1–F5": 2.28, "Mo1–F7": 1.82}, "bader_charge_e": -1.4, "bader_charges_e": {"Mo1": 2.51, "F2": -0.53, "F3": -0.62, "F4": -0.54, "F5": -0.84, "F6": -0.86, "F7": -0.52}, "work_function_eV": {"the_layer_alone": 6.27, "with_it": 6.34}, "moment_of_the_cell_μB": 1.61, "wavenumbers_cm-1": "31i 34 61 69 88 101 114 147 153 163 180 184 196 209 245 448 536 573 670 696 719", "to_the_nearest_spectators_Å": ["F7–F(l) 2.66", "F3–F(l) 2.94", "F3–F(l) 2.97"]}}, "notes": ["On the clean face, the saddle's mode hardly changes the reacting Mo–F distance, so it's mainly another motion, such as a turn, a slide or an approach to the slab.", "Where a top lies below the reactants or the products, the barrier is only the rise to the higher of those.", "In RPBE the reactant lies above the free molecule at this structure, so barriers and rates from that state mean little there."], "doubts": ["The barrier to getting through the layer from the gas has no estimate here, and may be what limits this step.", "Some of these results are doubtful; see the notes after them."], "notes_on_the_results": {"doubts": ["MoF6*, with the layer, moves an atom of the slab by about 1.56 Å, so it doesn't simply lie on the face as that was cut.", "In rev-vdW-DF2 1 of 6 starts of MoF6* didn't stay as they were. The lowest of those became MoF5* + F*, 0.23 eV above the given state, which may be short-lived.", "In MoF6* on the clean face one Mo–F bond is 2.40 Å, against another's 1.86, so that ligand has nearly left.", "MoF5*, with the layer, moves an atom of the slab by about 1.25 Å, so it doesn't simply lie on the face as that was cut.", "In rev-vdW-DF2 1 of 5 starts of MoF5* didn't stay as they were. The lowest of those bonded to a spectator, or changed or pushed off one, 0.11 eV above the given state.", "On PET-MAD 8 of 56 starts of MoF5* broke up, so it may split where it reaches the slab, as most of those starts put it in a ready hole in the layer. Its state is only the lowest that stayed whole.", "F*, with the layer, moves an atom of the slab by about 1.58 Å, so it doesn't simply lie on the face as that was cut.", "The top, with the layer, moves an atom of the slab by about 1.34 Å, so it doesn't simply lie on the face as that was cut."]}, "run_times": ["a search for a fragment's layers with the learned potential PET-MAD (113 atoms): 2,383 s on 16 vCPUs (AMD EPYC).", "anneals by molecular dynamics, and relaxations with a learned potential, and not DFT (96 atoms): 78 s on one shared H100.", "relaxations with a learned potential, and not DFT (96 atoms): 2 s on one shared H100.", "rev-vdW-DF2 relaxation of a slab in our DFT code, 5 runs (96 atoms): 76 to 110 s each on 16 vCPUs (AMD EPYC, Intel Xeon).", "rev-vdW-DF2 single point on a slab in our DFT code, with a search for lower electronic states, 3 runs (96 atoms): 28 to 332 s each on 16 vCPUs (AMD EPYC, Intel Xeon).", "a search for a fragment's poses with the learned potential PET-MAD (91 atoms): 348 s on 16 vCPUs (AMD EPYC).", "a search for a step's saddles with the learned potential PET-MAD, 2 runs (91 to 103 atoms): 1,068 to 2,022 s each on 16 vCPUs (AMD EPYC).", "a search for a fragment's poses among spectators with the learned potential PET-MAD (103 atoms): 649 s on 16 vCPUs (Intel Xeon).", "rev-vdW-DF2 search for a saddle and its ends in our DFT code, with the learned potential PET-MAD choosing the steps (103 atoms): 8,961 s on 16 vCPUs (Intel Xeon).", "r²SCAN+rVV10 single point on a slab in our DFT code, with a search for lower electronic states (96 atoms): 170 s on 16 vCPUs (Intel Xeon).", "optB88-vdW single point on a slab in our DFT code, with a search for lower electronic states (96 atoms): 48 s on 16 vCPUs (AMD EPYC).", "RPBE single point on a slab in our DFT code, with a search for lower electronic states (96 atoms): 37 s on 16 vCPUs (AMD EPYC).", "rev-vdW-DF2 single point on a slab in our DFT code, with a search for lower electronic states (103 atoms): 1,318 s on 32 vCPUs (Intel Xeon).", "r²SCAN+rVV10 single point on a slab in our DFT code, with a search for lower electronic states (103 atoms): 1,080 s on 32 vCPUs (Intel Xeon).", "optB88-vdW single point on a slab in our DFT code, with a search for lower electronic states (103 atoms): 458 s on 32 vCPUs (Intel Xeon).", "RPBE single point on a slab in our DFT code, with a search for lower electronic states (103 atoms): 360 s on 32 vCPUs (Intel Xeon).", "rev-vdW-DF2 force constants of an adsorbate by finite differences in our DFT code, 2 runs (103 atoms): 493 to 514 s each on 16 vCPUs (AMD EPYC, Intel Xeon)."]}